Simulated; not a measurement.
{"formula": "NaCuTe", "space_group": "P4/nmm", "property": "vacancy", "of": {"defect": "Na vacancy", "charge": 0}, "method": {"name": "r²SCAN supercell, relaxed in a fixed cell", "program": "dft", "known_error": "In 25 pure metals the vacancy's energy was 0.3 eV from the measured one on average and up to 1.1 eV off, and five vacancies other than O's in compounds with a gap were 0.2 to 1.1 eV too low; no alloy or metallic compound was checked, and of magnetic compounds only two oxides, whose O vacancies were 0.3 and 0.9 eV too high."}, "notes": ["It is in a supercell of 60 atoms that repeats every 12.1 Å.", "In the compound the chemical potential of Na is at most its element's, and wherever it is lower, the vacancy costs less by as much.", "This functional tends to spread holes that may really be localised, with a distortion and a deep level, and no starting structure was made to localise a single one.", "Only the neutral defect was calculated, though in a crystal with a gap a charged one may cost less.", "The values leave out spin–orbit coupling.", "The remaining notes are on the crystal's structure and ground state.", "A real form can lie above another if it is made at high pressure or temperature. DFT can also misrank two forms, as r²SCAN puts rutile above anatase, and hcp Co above bcc.", "r²SCAN puts Cu's and Ag's filled d levels too high, so such a compound's gap is typically 0.6 to 1.1 eV too narrow, and can close.", "With spin–orbit coupling a gap in r²SCAN is usually too narrow, so it needn't be nearer the real one than the gap without."], "caution": "Some of these results are doubtful; see the notes after them.", "values": {"formation_energy_with_its_atom_put_in_its_element_eV": 1.37, "the_same_with_no_atom_moved_eV": 1.5, "element_as": "bcc Na (space group Im-3m)", "change_of_net_moment_muB": null}, "structure": {"origin_choice": 2, "cell": {"a": 4.361, "c": 7.106}, "sites": [["Na", "2c", 0.25, 0.25, 0.3261], ["Cu", "2a", 0.75, 0.25, 0], ["Te", "2c", 0.25, 0.25, 0.7781]], "relaxed_in": "r²SCAN", "starting_structure": "a measured one from the Crystallography Open Database"}, "ground_state": {"method": "r²SCAN", "program": "dft", "energy_above_hull_meV_per_atom": 34, "magnetic_order": "none"}, "notes_on_the_results": {"notes": ["Relaxing moves the nearest atoms: 5 Te by 0.01 to 0.20 Å outwards; 4 Cu by 0.22 Å inwards. The distances that shorten by 0.4 Å or more, to under 3.6 Å, are 4 Cu–Cu from 3.08 to 2.67 Å and 1 Na–Te from 3.89 to 3.47 Å.", "It has no moment in this cell, where both spins share an odd number of electrons equally, though a lone vacancy would have at least one unpaired. The crystal's gap in r²SCAN is 1.23 eV, and the vacancy leaves 1.0 holes in the valence band or near it. Electrons or holes crowd the band of so small a cell, and an estimate of that, 0.12 eV, has been taken off the energy. Even so, the vacancy's energy can lie 0.5 eV from a lone one's.", "The vacancy is set against the supercell relaxed without it, which lies 0.12 eV under the undistorted crystal. A learned potential (PET-OMat) gave DFT its first guess. It finds the crystal itself ready to distort, as DFT does, so it didn't look for other minima, and one may be lower.", "The remaining notes are on the crystal's structure and ground state.", "Another structure of this formula, one built by analogy with a form of KCuTe, in space group P6_3/mmc, lies 16 meV per atom below the crystal."]}, "run_times": {"this_property": ["The learned potential PET-OMat, relaxations of a supercell with a vacancy (59 atoms, 1 defect position): 50 s on 16 vCPUs (Intel Xeon).", "r²SCAN relaxation in a fixed cell, 2 runs (4 k-points): 16 s (59 atoms, 4 steps) and 26 s (60 atoms, 5 steps) on 16 vCPUs (AMD EPYC).", "r²SCAN single point, 4 runs: from 21 s (60 atoms, 16 k-points) to 28 s (59 atoms, 16 k-points) on 16 vCPUs (AMD EPYC), summing to 1.7 min.", "r²SCAN single point, 3 runs: from 6 s (6 atoms, 40 k-points) to 44 s (59 atoms, 4 k-points) on 4 vCPUs, summing to 60 s.", "Together these used 55 vCPU-minutes.", "Its runs, timed or not, include those on the perfect crystal, but not any shared ones behind its element's energy."]}}